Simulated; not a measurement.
{"material": "amorphous SiO₂/largely crystalline HfO₂ with an oxide layer of 50% Lu and 50% Yb", "family": "dipole layers between amorphous silica and largely crystalline hafnia", "design": {"dopant": "Lu", "codopant": "Yb", "share": 50}, "added_cations_1e14_per_cm2": {"Lu": 3.63, "Yb": 3.63}, "method": "Learned potentials made this structure. NEP89 quenched the two films, and PET-MAD relaxed them, and then, with every mass set to 25 u, melted the middle of the stack at 5000 K, held it at 3200 K for 4.5 ps, cooled it to 1400 K in 9 ps and then to 100 K, and relaxed it. r²SCAN in VASP at 420 eV (PAW, Γ point, dipole correction) then relaxed it for up to 12 steps, towards 0.12 eV/Å. Atoms tagged 0 stayed where the potentials put them, and those tagged 2 moved as one body. A threshold shift is the vacuum step of a blank, which is the same stack with a layer of HfO₂, less this stack's. The learned potential is poor for open 4f shells, so it melted Lu in place of Yb, and only the DFT relaxation tells the two apart. There Yb is trivalent, with its 4f electrons held in the core, so their levels are left out of the gap. Our DFT code has no PAW file of Eu, Gd or Yb with 4f in the core, so VASP calculated these cells. The undoped ones are our DFT code's.", "check_against_measurements": "This method missed its check: for six elements, differences between mean shifts were 0.32 V off, where 0.25 was allowed and predicting no change gives 0.44. That supports a large change's direction, and not its size. The other quantities are unchecked. No measured shift was compared for Lu. No measured shift was compared for Yb.", "limits": "There is no silicon channel, gate metal or fixed charge, and the layer was put at the interface by hand. The potentials have no explicit long-range electrostatics. PET-MAD's energies favour large dipoles more than r²SCAN's do, so it probably exaggerates differences between layers. The slab's free faces can set its gap. The melt's height is fixed by an assumed volume for each oxide, which the added thickness mostly repeats.", "note": "This is one small glass. Its step scatters from glass to glass by 0.6 to 1.2 V, depending on the layer, so only the mean of many is a prediction. A state's shares are of its weight inside VASP's PAW spheres, and another division would give other shares.", "zero_of_the_shifts": "The blank only adds HfO₂ to HfO₂, which should shift nothing, yet its vacuum step lies 0.26 ± 0.05 V from that of the stack with no layer, for an unknown cause. So the zero of these shifts is unsure by about that much, and those from the blank were mostly more negative than the measured ones.", "threshold_shift_of_all_cells_V": {"mean": -0.288, "standard_error": 0.083, "cells": 128, "mean_from_the_stack_with_no_layer": -0.023}, "r2SCAN": {"vacuum_step_hafnia_less_silica_eV": 0.214, "slab_gap_eV": 3.262, "highest_filled_state_shares": {"O": 0.87, "Si": 0.0, "Hf": 0.02, "Lu": 0.06, "Yb": 0.06}, "lowest_empty_state_shares": {"O": 0.51, "Si": 0.33, "Hf": 0.01, "Lu": 0.08, "Yb": 0.08}, "threshold_shift_V": -2.076, "largest_force_left_eV_per_angstrom": 0.619, "dopants": {"Lu": {"effective_coordination_number": 4.01, "oxygen_bond_angstrom": 2.106, "share_of_its_oxygens_on_Si": 0.43, "share_of_its_oxygens_on_Hf": 0.43}, "Yb": {"effective_coordination_number": 5.0, "oxygen_bond_angstrom": 2.182, "share_of_its_oxygens_on_Si": 0.5, "share_of_its_oxygens_on_Hf": 0.45}}, "Si_O_Si_bridges": 40, "oxygens_on_one_Si": 15, "O_O_bonds": 0}, "structure_from_the_learned_potentials": {"cell_angstrom": [10.5, 10.5, 29.0], "elements": "O O O O Si O Si O O O O O Si O O Si Si Si O Si Si O O O Si O Si O O Si O O O Si O O O O O Si Si O O Si O O O O O Si Si O O O O O O Si Si O Si O O O Si Si O O Si O O Si O Hf Hf O O O O O O O O O O O O Hf O O Hf Hf O O O Hf Hf O O Hf O Hf Hf O Hf Hf Hf Hf O O Hf O Hf O O O O O O O O O O Hf O O O O Hf Hf Hf Hf O O O O Hf O Hf O O Hf O O O O Lu Yb O O O O O Lu Yb O Yb Lu O Yb Lu O O O", "tags": "01001111001000010100011011110001001000001110110010001011111100011010110121211222221112211222122211121112112111222212111121112122211212222221211111111111111111111111", "positions_angstrom": [[7.958, 3.794, 7.616], [6.134, 8.527, 10.027], [5.118, 6.359, 5.316], [9.864, 5.05, 6.065], [3.96, 0.289, 10.275], [1.215, 2.769, 9.976], [4.336, 3.485, 10.117], [9.43, 10.26, 12.5], [9.252, 0.925, 7.767], [0.346, 1.408, 5.634], [4.071, 1.873, 10.359], [6.62, 9.999, 7.63], [1.799, 3.466, 8.578], [5.679, 4.941, 7.404], [5.818, 0.955, 5.456], [9.29, 6.248, 12.067], [1.825, 1.175, 6.312], [5.733, 8.836, 11.591], [1.164, 7.209, 6.522], [4.845, 2.131, 6.007], [5.746, 4.946, 5.772], [5.906, 3.694, 9.663], [8.765, 9.0, 14.682], [1.703, 10.051, 6.317], [1.02, 1.22, 10.622], [10.315, 5.033, 11.855], [7.816, 5.58, 14.546], [7.28, 1.443, 12.753], [5.318, 7.782, 7.645], [0.31, 5.913, 7.096], [3.46, 8.271, 5.97], [0.93, 1.608, 12.146], [8.858, 8.914, 8.796], [5.643, 9.071, 8.578], [2.956, 7.838, 10.777], [2.117, 8.838, 8.396], [7.311, 4.863, 5.307], [4.976, 3.59, 5.255], [1.847, 2.175, 7.6], [2.095, 8.552, 6.797], [9.567, 7.568, 9.402], [0.74, 4.147, 16.488], [7.968, 0.413, 10.312], [9.296, 1.217, 6.137], [6.928, 6.781, 15.124], [3.319, 3.899, 8.914], [4.357, 10.012, 8.896], [9.771, 6.56, 8.122], [8.776, 6.831, 10.59], [6.4, 3.652, 8.088], [5.002, 7.804, 6.045], [8.697, 2.614, 5.561], [0.426, 8.115, 10.144], [8.28, 0.032, 5.588], [10.444, 0.358, 9.847], [7.485, 2.582, 17.753], [3.777, 4.332, 11.388], [9.028, 0.022, 9.118], [3.719, 6.149, 16.694], [7.967, 5.815, 12.902], [6.719, 10.214, 5.992], [3.318, 1.574, 5.734], [5.481, 2.404, 7.517], [10.017, 7.544, 12.825], [9.871, 8.999, 13.543], [8.514, 4.124, 6.119], [2.272, 10.468, 10.405], [6.064, 8.851, 5.368], [7.948, 0.25, 11.981], [7.252, 4.094, 14.998], [1.253, 4.799, 7.829], [1.911, 8.668, 9.958], [6.299, 2.442, 21.921], [8.819, 9.305, 19.644], [7.764, 2.44, 23.314], [4.694, 10.11, 11.516], [7.596, 4.094, 19.954], [1.046, 5.942, 21.924], [1.047, 9.447, 21.921], [1.049, 2.446, 21.931], [9.022, 9.456, 21.723], [3.81, 7.696, 23.68], [7.78, 7.671, 19.36], [10.142, 2.451, 18.097], [2.245, 2.474, 18.022], [6.616, 4.188, 23.743], [3.774, 9.457, 21.724], [0.411, 1.272, 14.327], [4.955, 0.776, 20.055], [3.809, 4.194, 23.69], [5.186, 7.691, 22.214], [7.769, 5.939, 23.312], [2.505, 4.286, 19.815], [1.372, 7.695, 23.733], [9.025, 2.443, 21.732], [5.18, 0.693, 22.213], [6.304, 4.174, 18.385], [4.889, 5.703, 17.797], [10.177, 9.476, 18.156], [10.43, 0.695, 22.216], [2.194, 9.477, 17.893], [6.094, 0.742, 17.943], [0.983, 0.708, 18.331], [6.622, 7.69, 23.739], [3.716, 6.066, 19.64], [3.708, 9.438, 19.548], [7.769, 9.444, 23.31], [3.616, 2.432, 19.613], [10.17, 0.767, 20.06], [2.417, 0.674, 19.757], [2.519, 5.942, 23.31], [6.296, 9.442, 21.924], [2.517, 2.444, 23.318], [9.056, 4.194, 23.687], [10.145, 4.079, 20.065], [1.365, 0.692, 23.742], [9.26, 1.959, 15.021], [3.287, 4.964, 15.698], [10.403, 5.96, 18.323], [4.938, 2.498, 18.008], [9.056, 0.692, 23.688], [10.216, 7.73, 20.112], [4.988, 4.248, 20.04], [8.752, 5.921, 19.519], [6.613, 0.693, 23.739], [2.419, 7.732, 19.759], [3.807, 0.695, 23.687], [1.368, 4.196, 23.745], [10.434, 7.695, 22.211], [8.759, 2.364, 19.587], [0.935, 7.745, 18.37], [10.433, 4.192, 22.219], [7.908, 5.223, 17.754], [9.023, 5.945, 21.727], [9.061, 7.696, 23.68], [3.776, 5.94, 21.727], [2.518, 9.447, 23.308], [3.774, 2.447, 21.732], [5.181, 4.189, 22.218], [6.618, 0.186, 16.031], [6.298, 5.938, 21.928], [0.991, 4.183, 18.499], [4.886, 7.691, 20.111], [4.61, 2.091, 14.98], [7.044, 9.396, 12.387], [1.454, 0.836, 16.014], [2.267, 9.145, 15.793], [6.632, 2.026, 14.702], [7.66, 0.476, 19.25], [2.092, 5.755, 13.276], [0.951, 7.636, 16.241], [3.794, 7.583, 15.95], [9.382, 5.461, 15.054], [2.934, 2.831, 15.869], [9.064, 3.674, 16.376], [5.223, 7.693, 12.568], [6.771, 8.792, 14.848], [3.642, 6.385, 12.131], [0.804, 9.626, 14.053], [1.512, 3.919, 12.304], [0.999, 5.783, 15.194], [2.469, 6.115, 17.855], [4.892, 9.7, 17.985], [1.498, 2.968, 14.183]]}, "structure_after_r2SCAN": {"cell_angstrom": [10.5, 10.5, 29.0], "elements": "O O O O Si O Si O O O O O Si O O Si Si Si O Si Si O O O Si O Si O O Si O O O Si O O O O O Si Si O O Si O O O O O Si Si O O O O O O Si Si O Si O O O Si Si O O Si O O Si O Hf Hf O O O O O O O O O O O O Hf O O Hf Hf O O O Hf Hf O O Hf O Hf Hf O Hf Hf Hf Hf O O Hf O Hf O O O O O O O O O O Hf O O O O Hf Hf Hf Hf O O O O Hf O Hf O O Hf O O O O Lu Yb O O O O O Lu Yb O Yb Lu O Yb Lu O O O", "tags": "01001111001000010100011011110001001000001110110010001011111100011010110121211222221112211222122211121112112111222212111121112122211212222221211111111111111111111111", "positions_angstrom": [[7.958, 3.794, 7.616], [6.202, 8.596, 10.007], [5.118, 6.359, 5.316], [9.864, 5.05, 6.065], [3.981, 0.266, 10.296], [1.237, 2.756, 9.95], [4.375, 3.449, 10.076], [9.582, 10.038, 12.187], [9.252, 0.925, 7.767], [0.346, 1.408, 5.634], [4.077, 1.856, 10.335], [6.62, 9.999, 7.63], [1.799, 3.466, 8.578], [5.679, 4.941, 7.404], [5.818, 0.955, 5.456], [9.457, 6.296, 12.022], [1.825, 1.175, 6.312], [5.862, 8.916, 11.596], [1.164, 7.209, 6.522], [4.845, 2.131, 6.007], [5.746, 4.946, 5.772], [5.949, 3.674, 9.66], [9.114, 9.071, 14.634], [1.703, 10.051, 6.317], [1.056, 1.168, 10.548], [10.433, 5.082, 11.67], [8.222, 5.7, 14.549], [7.877, 1.68, 12.512], [5.318, 7.782, 7.645], [0.31, 5.913, 7.096], [3.46, 8.271, 5.97], [0.921, 1.617, 12.04], [8.858, 8.914, 8.796], [5.643, 9.071, 8.578], [3.057, 7.738, 10.725], [2.117, 8.838, 8.396], [7.311, 4.863, 5.307], [4.976, 3.59, 5.255], [1.847, 2.175, 7.6], [2.095, 8.552, 6.797], [9.584, 7.58, 9.403], [1.698, 4.511, 15.862], [8.031, 0.484, 10.198], [9.296, 1.217, 6.137], [7.382, 6.865, 15.195], [3.334, 3.876, 8.893], [4.357, 10.012, 8.896], [9.771, 6.56, 8.122], [8.786, 6.892, 10.612], [6.4, 3.652, 8.088], [5.002, 7.804, 6.045], [8.697, 2.614, 5.561], [0.484, 8.05, 10.109], [8.28, 0.032, 5.588], [10.553, 0.303, 9.707], [8.601, 2.806, 17.43], [3.875, 4.335, 11.329], [9.083, 0.008, 9.082], [4.854, 6.487, 16.063], [8.176, 5.828, 12.911], [6.719, 10.214, 5.992], [3.318, 1.574, 5.734], [5.481, 2.404, 7.517], [10.291, 7.528, 12.805], [10.12, 9.063, 13.416], [8.514, 4.124, 6.119], [2.311, 10.425, 10.426], [6.064, 8.851, 5.368], [8.171, 0.284, 11.851], [7.786, 4.218, 15.148], [1.253, 4.799, 7.829], [1.976, 8.583, 9.964], [7.468, 2.73, 21.326], [10.015, 9.597, 19.084], [8.933, 2.727, 22.718], [4.684, 10.087, 11.545], [8.73, 4.428, 19.436], [2.215, 6.23, 21.329], [2.216, 9.734, 21.326], [2.218, 2.733, 21.335], [10.191, 9.743, 21.128], [4.98, 7.984, 23.085], [8.975, 8.001, 18.659], [11.266, 2.764, 17.56], [3.342, 2.841, 17.384], [7.786, 4.475, 23.148], [4.943, 9.744, 21.129], [1.026, 1.272, 14.105], [6.094, 1.029, 19.464], [4.978, 4.482, 23.095], [6.356, 7.978, 21.619], [8.938, 6.227, 22.717], [3.612, 4.597, 19.188], [2.541, 7.982, 23.138], [10.194, 2.731, 21.136], [6.35, 0.98, 21.618], [7.409, 4.476, 17.838], [5.964, 5.959, 17.232], [11.403, 9.771, 17.642], [11.6, 0.983, 21.62], [3.452, 9.742, 17.365], [7.248, 1.104, 17.673], [2.124, 1.005, 17.773], [7.791, 7.978, 23.144], [4.855, 6.34, 19.047], [4.898, 9.66, 18.996], [8.938, 9.732, 22.714], [4.708, 2.78, 19.015], [11.365, 1.072, 19.495], [3.62, 1.006, 19.13], [3.688, 6.23, 22.714], [7.465, 9.729, 21.329], [3.686, 2.731, 22.723], [10.225, 4.482, 23.092], [11.291, 4.411, 19.475], [2.534, 0.98, 23.147], [9.926, 2.121, 14.677], [4.481, 5.422, 14.909], [11.538, 6.287, 17.691], [6.078, 2.803, 17.508], [10.225, 0.979, 23.093], [11.368, 7.997, 19.54], [6.109, 4.557, 19.467], [9.896, 6.231, 18.96], [7.782, 0.98, 23.144], [3.581, 8.005, 19.234], [4.976, 0.983, 23.091], [2.537, 4.484, 23.15], [11.603, 7.983, 21.616], [9.907, 2.682, 19.096], [2.122, 8.041, 17.86], [11.602, 4.479, 21.624], [9.043, 5.489, 17.269], [10.192, 6.233, 21.132], [10.23, 7.984, 23.085], [4.945, 6.228, 21.132], [3.687, 9.735, 22.713], [4.943, 2.735, 21.137], [6.35, 4.476, 21.623], [7.462, 0.62, 15.746], [7.467, 6.226, 21.333], [2.077, 4.492, 17.907], [6.04, 7.945, 19.526], [5.173, 2.196, 14.466], [7.101, 9.635, 12.31], [2.28, 0.936, 15.67], [3.3, 9.527, 15.302], [7.235, 2.221, 14.408], [8.856, 0.769, 18.866], [2.226, 5.779, 13.091], [2.031, 8.059, 15.759], [5.002, 8.069, 15.563], [9.855, 5.604, 14.778], [3.699, 3.328, 15.207], [9.995, 3.771, 15.967], [5.402, 7.675, 12.446], [7.2, 8.875, 15.62], [3.912, 6.324, 12.148], [1.114, 9.724, 13.754], [1.65, 3.975, 12.085], [1.284, 6.316, 14.844], [3.604, 6.441, 17.228], [6.309, 9.782, 17.541], [2.208, 2.86, 13.76]]}, "run_times": ["melt and quench of 2 cells with the learned potential PET-MAD, 64 runs (164 atoms): 2,031 to 5,452 s each on 4 vCPUs (AMD EPYC, Intel Xeon).", "r²SCAN relaxation in VASP, 128 runs (164 atoms): 2,058 to 8,592 s each on 16 vCPUs (AMD EPYC, Intel Xeon).", "HSE06 single point in VASP, 4 runs (164 atoms): 1,301 to 2,022 s each on 16 vCPUs (AMD EPYC, Intel Xeon)."]}